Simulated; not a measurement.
{"formula": "Ti3SiC2", "space_group": "P6_3/mmc", "property": "core-level shift in X-ray photoemission", "of": {"line": "C 1s", "reference": "graphite, in space group 194"}, "method": {"name": "r²SCAN without spin–orbit coupling, with a core electron lifted to the Fermi level on one atom in a supercell of 108 atoms, and the valence electrons relaxed (ΔSCF). Our own script subtracts the reference crystal's result", "program": "VASP 6.6.1", "known_error": "In our tests on 43 lines of metals it missed the measured shifts by 0.3 eV on average, and Pd's and Pt's in intermetallics were about 0.6 too high."}, "notes": ["A positive shift is a higher binding energy than the reference's. The initial-state part is from the level's depth in the ground state, and the screening part is positive where the hole is screened less well than in the reference. Satellites, vibrations and surfaces are left out.", "The level's depth is from the crystal's own cell, and the screening part from two runs of the supercell with the same settings, with the hole and without. There the hole's atom is a species of its own, and the others may have softer PAW files.", "The reference was calculated at its measured structure."], "values": {"binding_energy_from_the_fermi_level_eV": 281.75, "binding_energy_shift_eV": -2.65, "initial_state_part_eV": -1.38, "screening_part_eV": -1.27, "counted_from": "the Fermi level", "reference_counted_from": "the Fermi level"}, "structure": {"cell": {"a": 3.067, "c": 17.68}, "sites": [["Ti", "2a", 0, 0, 0], ["Ti", "4f", "1/3", "2/3", 0.1349], ["Si", "2b", 0, 0, 0.25], ["C", "4f", "1/3", "2/3", 0.5725]], "relaxed_in": "r²SCAN", "starting_structure": "a measured one from the Crystallography Open Database"}, "ground_state": {"method": "r²SCAN", "program": "our DFT code", "energy_above_hull_meV_per_atom": 0, "magnetic_order": "none"}, "run_times": {"this_property": ["VASP, r²SCAN ground state with its core levels, 2 runs: 23 s (4 atoms, 7,290 k-points) and 86 s (12 atoms, 768 k-points) on 16 vCPUs (AMD EPYC).", "VASP, r²SCAN ΔSCF core-level binding energy from a ground state and a core-hole run, 2 runs: 6.3 min (96 atoms, 48 k-points) and 29 min (108 atoms, 32 k-points) on 16 vCPUs.", "Together these used 9.9 vCPU-hours.", "Its runs, timed or not, include those on its reference."]}}